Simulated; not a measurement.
{"formula": "Ca2FeOsO6", "space_group": "P2_1/c", "property": "Bader charges", "method": {"name": "r²SCAN+U (U = 2.5 eV on Fe), with Bader's analysis of the density", "program": "our DFT code", "known_error": "In our tests on over 100 crystals, our DFT code's and VASP's mean charges of an element differed by 0.01 e in the median, and by about 0.3 e at most, in perchlorates, where our DFT code's match a calculation with all the electrons."}, "notes": ["A Bader charge is not an oxidation state: in a salt it's usually smaller, and in an alloy it also counts how the atoms share the space.", "Our own script averages the atoms' charges, and gives any maximum of the density on a bond between two like atoms of a non-metal or metalloid to those atoms.", "The values leave out spin–orbit coupling.", "The remaining notes are on the crystal's structure and ground state.", "With spin–orbit coupling a gap in r²SCAN+U is usually too narrow, so it needn't be nearer the real one than the gap without.", "The magnetic orders were compared without spin–orbit coupling, which is strong on Os, and can change which is lowest.", "r²SCAN+U can choose the wrong magnetic order, or give one to a crystal that really has none."], "caution": "The crystal's structure or ground state is in some doubt; see the notes after the results.", "values": {"mean_charges_e": {"Ca": 1.61, "Fe": 1.91, "Os": 2.34, "O": -1.24}, "mean_basin_volumes_Å3": {"Ca": 11.2, "Fe": 7.5, "Os": 10.5, "O": 12.2}}, "structure": {"cell": {"a": 5.372, "b": 5.528, "c": 9.359, "beta": 125.01}, "sites": [["Ca", "4e", 0.2366, 0.0534, 0.7493], ["Fe", "2a", 0, 0, 0], ["Os", "2d", 0.5, 0, 0.5], ["O", "4e", 0.16, 0.2005, 0.4539], ["O", "4e", 0.2557, 0.7085, 0.4522], ["O", "4e", 0.3439, 0.0265, 0.2536]], "relaxed_in": "r²SCAN+U (U = 2.5 eV on Fe)", "starting_structure": "a calculated one from the Materials Project"}, "ground_state": {"method": "r²SCAN+U", "program": "our DFT code", "energy_above_hull_meV_per_atom": 0, "magnetic_order": "ferrimagnetic"}, "notes_on_the_results": {"notes": ["The remaining notes are on the crystal's structure and ground state.", "The crystal has moments on Os, which has no U, and in our tests on such compounds the gap in r²SCAN+U was typically a third of HSE06's."]}, "run_times": {"this_property": ["Our DFT code, r²SCAN+U single point with Bader charges (20 atoms, 200 k-points, spin-polarised): 40 s on 16 vCPUs (AMD EPYC)."]}}